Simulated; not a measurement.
{"formula": "Ca2CoIn8", "space_group": "P4/mmm", "property": "relaxed structure and formation energy", "method": {"name": "r²SCAN", "program": "dft", "known_error": "On magnetic metals in our tests, it missed measured formation enthalpies by 0.08 eV per atom and volumes by 2% on average. Its competing phases and elements may have used any of our builds. Put on one zero, their energies agreed within 0.13 meV per atom in nine of ten, but about one magnetic run in fifty ended in another state."}, "notes": ["A learned potential took the relaxation's first steps, and DFT finished it. No distortion of lower symmetry was looked for, except any that an order of spins or orbitals brings, so the crystal may be unstable against one.", "The hull is built from a list of measured and predicted phases of these elements, in the same method. Most of those were relaxed by a learned potential and then loosely by DFT, which in a few left the potential's cell as it was.", "In our tests the cohesive energies of 22 transition metals missed by 0.4 eV per atom on average, and a compound carries its elements' errors in proportion.", "The states at the Fermi level are averaged over about 0.1 eV.", "A label such as In1 counts that element's sites, in the structure's order.", "Our list of phases has no other structure of this formula, so none was compared.", "r²SCAN puts the magnetic metals Cr, Fe and Co too low in energy beside many of their compounds, so one that has been made can seem unstable, most of all where that element is among its competing phases. In our tests, the formation energies of CoSb, Co₂P, Zr₂Co, HfCo₂, FeGe, FeSi and Cr₃Si lay about 0.1 to 0.2 eV per atom above measured ones, but those of Pt's alloys with Cr or Fe (CrPt₃, FePt, FePt₃ and Fe₃Pt) lay about as far below.", "r²SCAN can give a metal moments that are too large, or that the real one lacks, and can choose the wrong order."], "structure": {"cell": {"a": 4.6, "c": 12.246}, "sites": [["Ca", "2g", 0, 0, 0.3049], ["Co", "1a", 0, 0, 0], ["In", "2e", 0, 0.5, 0.5], ["In", "2h", 0.5, 0.5, 0.3055], ["In", "4i", 0, 0.5, 0.1176]], "relaxed_in": "r²SCAN", "before_relaxation": {"source": "a calculated one, made by putting other elements into a structure from the Materials Project or the Crystallography Open Database and relaxing it with the learned potential PET-OMat", "space_group": "P4/mmm", "cell": {"a": 4.683, "c": 12.286}, "sites": [["Ca", "2g", 0, 0, 0.3057], ["Co", "1a", 0, 0, 0], ["In", "2e", 0, 0.5, 0.5], ["In", "2h", 0.5, 0.5, 0.3075], ["In", "4i", 0, 0.5, 0.118]]}}, "values": {"formation_energy_eV_per_atom": -0.295, "energy_above_hull_meV_per_atom": 33, "cohesive_energy_eV_per_atom": 2.85, "band_gap_eV": 0.0, "states_at_fermi_level_per_eV_per_atom": 0.38, "unenhanced_sommerfeld_coefficient_mJ_per_K2_per_mol_of_atoms": 0.89, "density_g_per_cm3": 6.78, "volume_Å3_per_atom": 23.56, "magnetic_order": "antiferromagnetic", "kind_of_order_is_decided_in_this_method": true, "net_moment_μB_per_formula_unit": 0.0, "dimensions_of_bonding": 3, "is_polar": false, "nearest_neighbours_Å": {"Co–In": 2.71, "In–In": 2.88, "Ca–In": 3.25}, "neighbours": {"Ca": "12 In (8 at 3.25 and 4 at 3.32 Å)", "Co": "8 In at 2.71 Å [cube]", "In1": "8 In (4 at 3.25 and 4 at 3.31 Å) and 4 Ca at 3.32 Å [cuboctahedron]", "In2": "4 Ca at 3.25 Å and 8 In (4 at 3.25 and 4 at 3.31 Å) [cuboctahedron]", "In3": "2 Co at 2.71 Å, 7 In (1 at 2.88 and 6 at 3.25 Å) and 2 Ca at 3.25 Å"}, "shortest_distances_of_other_pairs_Å": {"Ca–Co": 3.73}, "lowest_mixture_of_other_formulas": [{"formula": "CaIn2", "space_group": "P6_3/mmc", "share_of_atoms": 0.545, "formation_energy_eV_per_atom": -0.594, "structure_is_from": "the Materials Project"}, {"formula": "CoIn3", "space_group": "P4_2/mnm", "share_of_atoms": 0.364, "formation_energy_eV_per_atom": -0.011, "structure_is_from": "the Materials Project"}, {"formula": "In", "share_of_atoms": 0.091}], "energy_above_that_mixture_meV_per_atom": 33}, "notes_on_the_results": {"notes": ["The formation energy is relative to fcc Ca, ferromagnetic fcc Co (lower in r²SCAN than its usual form) and tetragonal In.", "The relaxed crystal is itself among the listed phases, one from Alexandria."]}, "run_times": {"relaxation_and_ground_state": ["r²SCAN single point, 3 runs (11 atoms): from 11 s (128 k-points, light settings) to 21 s (128 k-points, spin-polarised, light settings) on 4 vCPUs (AMD EPYC), summing to 48 s.", "r²SCAN single point, 10 runs (spin-polarised): from 9 s (22 atoms, 64 k-points, light settings) to 91 s (22 atoms, 192 k-points) on 16 vCPUs, summing to 4.0 min.", "r²SCAN relaxation, 3 runs (11 atoms): from 9 s (324 k-points, 4 steps) to 19 s (144 k-points, spin-polarised, 5 steps) on 16 vCPUs (AMD EPYC), summing to 46 s.", "r²SCAN single point with band energies (22 atoms, 192 k-points, bands at 66 k-points, spin-polarised): 66 s on 16 vCPUs (AMD EPYC).", "Together these used 97 vCPU-minutes."]}}